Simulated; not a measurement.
{"formula": "Zr2Co21B6", "space_group": "Fm-3m", "property": "magnetocrystalline anisotropy and orbital moments", "method": {"name": "r²SCAN with spin–orbit coupling, by second variation with a local stand-in for r²SCAN's exchange–correlation kernel in the spins' response", "program": "dft", "known_error": "We haven't tested its orbital moments against measurements."}, "notes": ["Orbital moments are means over a site's atoms, within atomic spheres, in second variation, and positive where parallel to the atom's spin.", "The finest k-mesh has 125 points, with 162 empty bands and a smearing of 0.1 eV.", "An element's sites are numbered as they come in the structure.", "The remaining notes are on the crystal's structure and ground state.", "r²SCAN puts the magnetic metals Cr, Fe and Co too low in energy beside many of their compounds, so one that has been made can seem unstable, most of all where that element is among its competing phases.", "r²SCAN can give a metal moments that are too large, or that the real one lacks, and can choose the wrong order."], "values": {"anisotropy_constant_MJ_per_m3": null, "spin_magnetisation_T": 1.09, "orbital_moments_μB": {"spins along a": {"Zr": -0.008, "Co1": 0.095, "Co2": 0.052, "Co3": 0.066}}}, "structure": {"cell": {"a": 10.542}, "sites": [["Zr", "8c", 0.25, 0.25, 0.25], ["Co", "4a", 0, 0, 0], ["Co", "32f", 0.3865, 0.3865, 0.3865], ["Co", "48h", 0, 0.1717, 0.1717], ["B", "24e", 0.2704, 0, 0]], "relaxed_in": "r²SCAN", "starting_structure": "a measured one from the Crystallography Open Database"}, "ground_state": {"method": "r²SCAN", "program": "dft", "energy_above_hull_meV_per_atom": 55, "magnetic_order": "ferromagnetic"}, "notes_on_the_results": {"notes": ["Spin–orbit coupling is added to the collinear state by second variation. In r²SCAN the spin moments within atomic spheres are Zr −0.24, Co1 2.13, Co2 1.07, Co3 1.65, B −0.09 μB.", "The crystal and its order are cubic, so to second order in the coupling no direction is favoured. The fourth-order constant that is left isn't calculated. In a metal it is usually some hundredths of a MJ/m³, but can be much more where an atom has a large orbital moment."]}, "run_times": {"this_property": ["r²SCAN single point with force-theorem magnetic anisotropy (29 atoms, 5×5×5 k-mesh, spin-polarised): 1.9 min on 16 vCPUs (AMD EPYC)."]}}